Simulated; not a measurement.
{"formula": "K3Al2(AsO4)3", "space_group": "Pna2_1", "property": "orbital make-up of the electronic states", "method": {"name": "r²SCAN, with Löwdin's projections of the states", "program": "our DFT code", "known_error": "In our tests on 61 crystals, our DFT code and VASP agreed within 0.05 eV on a centre and 1 point on a share nine times in ten, but another choice of orbitals often changes a share by 10 to 60% of itself, and typically moves a centre by 0.1 eV, or by 0.3 for an early metal's d and 0.7 for a metal's p."}, "notes": ["Our DFT code projects the states on free atoms' orbitals, made orthogonal by Löwdin's method, and our own script averages over energy, so counts and shares are approximate.", "A shell's centre is the mean energy of the middle 80% of its filled states, over all its element's atoms, and its marks are the means around their 10% and 90% points. Its count includes its share of the bonds, so a formally empty shell has one too.", "What a shell has below the lowest energy that is counted, as in the 2s bands of N, O and F, is left out, so its count can be short.", "Energies are from the valence-band top, and states are counted down to −12 eV, or −17 for K 3p and As 4s. A shell may have gaps between its marks, so its centre is a mean and needn't be a level. Weight in a distant band can pull a mark far out, and the centre too.", "The shares of the highest filled and the lowest empty state are means over any states that are degenerate with them. Those within 0.3 eV can differ, since a flatter band nearby can outweigh that state.", "The remaining notes are on the crystal's structure and ground state.", "The gap in r²SCAN is typically 20 to 30% too narrow, by our tests."], "caution": "Some of these results are doubtful; see the notes after them.", "structure": {"cell": {"a": 8.84, "b": 17.465, "c": 8.692}, "sites": [["K", "4a", 0.0091, 0.097, 0], ["K", "4a", 0.0497, 0.8548, 0.0317], ["K", "4a", 0.1788, 0.4895, 0.7235], ["Al", "4a", 0.1319, 0.3324, 0.1855], ["Al", "4a", 0.1523, 0.6605, 0.1947], ["As", "4a", 0.1559, 0.2845, 0.8404], ["As", "4a", 0.2069, 0.6864, 0.8292], ["As", "4a", 0.2356, 0.9974, 0.7555], ["O", "4a", 0.0187, 0.29, 0.7045], ["O", "4a", 0.0247, 0.6584, 0.8072], ["O", "4a", 0.0686, 0.2906, 0.0139], ["O", "4a", 0.0742, 0.0314, 0.6867], ["O", "4a", 0.1203, 0.5628, 0.2205], ["O", "4a", 0.171, 0.1269, 0.2528], ["O", "4a", 0.2115, 0.8488, 0.3091], ["O", "4a", 0.2089, 0.4216, 0.1423], ["O", "4a", 0.2176, 0.1923, 0.8339], ["O", "4a", 0.2201, 0.779, 0.7701], ["O", "4a", 0.2346, 0.6913, 0.0221], ["O", "4a", 0.233, 0.9735, 0.9398]], "relaxed_in": "r²SCAN", "starting_structure": "a measured one from the Crystallography Open Database"}, "values": {"filled_shells": {"K 3p": {"electrons_per_atom": 6.0, "centre_eV": -11.08, "lower_mark_eV": -11.4, "upper_mark_eV": -10.9}, "Al 3p": {"electrons_per_atom": 0.7, "centre_eV": -4.17, "lower_mark_eV": -7.8, "upper_mark_eV": -2.1}, "As 4s": {"electrons_per_atom": 0.5, "centre_eV": -8.62, "lower_mark_eV": -9.3, "upper_mark_eV": -6.2}, "As 4p": {"electrons_per_atom": 1.2, "centre_eV": -4.75, "lower_mark_eV": -6.3, "upper_mark_eV": -2.2}, "O 2p": {"electrons_per_atom": 5.1, "centre_eV": -2.46, "lower_mark_eV": -6.2, "upper_mark_eV": -0.6}}, "shares_within_0.3_eV_of_the_valence_band_top_percent": {"O 2p": 98, "the rest": 2}, "shares_within_0.3_eV_of_the_conduction_band_bottom_percent": {"O 2p": 14, "As 4s": 14, "Al 3p": 1, "As 4p": 1, "the rest": 71}, "shares_of_the_highest_filled_state_percent": {"O 2p": 98, "the rest": 2}, "shares_of_the_lowest_empty_state_percent": {"As 4s": 12, "O 2p": 12, "As 4p": 1, "the rest": 75}}, "ground_state": {"method": "r²SCAN", "program": "our DFT code", "energy_above_hull_meV_per_atom": 9, "magnetic_order": "none"}, "notes_on_the_results": {"notes": ["The highest energy at which K 3p holds most of the states is −10.82 eV, and the next band begins 1.30 eV above that.", "The rest of the states lies in shells that aren't named, such as most elements' outer s, or in no orbital, as between the atoms. At the conduction-band bottom it is so large that the named shells are a poor description. Most metals' empty p shells aren't projected on, so their neighbours' counts and shares take in part of that weight."]}, "run_times": {"this_property": ["Our DFT code, r²SCAN single point with density of states (80 atoms, 3×3×3 k-mesh, 196-point k-mesh for the density of states): 14 min on 16 vCPUs (AMD EPYC)."]}}